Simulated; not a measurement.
{"formula": "C14H11LiO4", "space_group": "P-1", "property": "point defect", "of": {"defect": "O vacancy", "site": ["O", "2i", 0.3388, 0.6643, 0.9958]}, "method": {"name": "r²SCAN+rVV10 supercell at one k-point, searched from several starting structures in PBEsol, corrected for its size, and set against HSE06's band edges", "program": "VASP 6.6.1, with our DFT code for the band edges and the permittivity, and pydefect 0.10.1 for the correction", "known_error": "Seven anion vacancies' levels were 0.6 eV from measured ones on average; formation energies were 0.5 eV off for Schottky and Frenkel pairs, nearly all in halides, and a like calculation of neutral oxygen vacancies was 0.8 eV off."}, "notes": ["The remaining notes are on the crystal's structure and ground state.", "The gap in r²SCAN+rVV10 is typically 20 to 30% too narrow, by our tests."], "caution": "Some of these results are doubtful; see the notes after them.", "values": {"host_band_gap_eV": 4.44, "stable_charges": [0], "further_charges_may_be_stable": true, "transition_levels": [], "formation_energy_with_fermi_level_at_valence_band_top_eV": {"0": 0.66}, "formation_energy_with_fermi_level_in_mid_gap_eV": 0.66, "growth_for_these_energies": {"chemical_potentials_from_elements_at_0_K_eV": {"O": -2.56}, "in_equilibrium_with": ["the phases into which the crystal would decompose, in its place", "elemental C", "solid CH₄ from the Materials Project", "solid H₂O from the Materials Project"]}}, "structure": {"cell": {"a": 5.359, "b": 8.265, "c": 13.14, "alpha": 95.68, "beta": 94.6, "gamma": 95.04}, "sites": [["Li", "2i", 0.2034, 0.0586, 0.0614], ["H", "2i", 0.0467, 0.1635, 0.6307], ["H", "2i", 0.0278, 0.444, 0.9216], ["H", "2i", 0.079, 0.2206, 0.2246], ["H", "2i", 0.1387, 0.3697, 0.3989], ["H", "2i", 0.1622, 0.7743, 0.2094], ["H", "2i", 0.185, 0.6673, 0.4798], ["H", "2i", 0.3712, -0.0054, 0.2929], ["H", "2i", 0.3631, 0.4583, 0.2624], ["H", "2i", 0.4161, 0.7665, 0.0404], ["H", "2i", 0.444, 0.3235, 0.6035], ["H", "2i", 0.4291, 0.1423, 0.4672], ["C", "2i", 0.0118, 0.2948, 0.7778], ["C", "2i", 0.0292, 0.7131, 0.6241], ["C", "2i", 0.0615, 0.7977, 0.7218], ["C", "2i", 0.1288, 0.2608, 0.6884], ["C", "2i", 0.1194, 0.4173, 0.8523], ["C", "2i", 0.2119, 0.7338, 0.5559], ["C", "2i", 0.278, 0.9035, 0.7519], ["C", "2i", 0.3164, 0.9948, 0.857], ["C", "2i", 0.3533, 0.3498, 0.6732], ["C", "2i", 0.3451, 0.5057, 0.8374], ["C", "2i", 0.4277, 0.8398, 0.5855], ["C", "2i", 0.4618, 0.4717, 0.7476], ["C", "2i", 0.461, 0.9234, 0.6832], ["C", "2i", 0.4616, 0.6394, 0.9138], ["O", "2i", 0.1379, 0.9928, 0.9135], ["O", "2i", 0.3388, 0.6643, 0.9958], ["O", "2i", 0.344, 0.2774, 0.0992], ["O", "2i", 0.4673, 0.931, 0.115]], "relaxed_in": "r²SCAN+rVV10", "starting_structure": "a measured one from the Crystallography Open Database"}, "ground_state": {"method": "r²SCAN+rVV10", "program": "our DFT code", "energy_above_hull_meV_per_atom": 153, "magnetic_order": "none"}, "notes_on_the_results": {"notes": ["Charges from +2 to −2 were calculated, in a supercell of 120 atoms whose images lie 9.4 Å apart. There, at one mean-value k-point, away from Γ, VASP relaxed eleven defect structures with PBEsol, and then, with r²SCAN+rVV10, the best at each charge that the defect held. A relaxation stops, often at its first step in the second functional, once it is predicted to gain under 4 meV more in the first or 8 meV in the second, and that gain is counted. One that runs out of steps may have up to 50 meV left. The size correction (after Kumagai and Oba) uses a static permittivity of 2.6 to 4.2 by axis. Of two sites it is on the one that is lowest at a charge of 0, by 1.64 eV in PBEsol. Its other charges were started only there, and on another site its levels may differ. Of the four sites that O has, only three were calculated.", "Aligned by the mean electrostatic potential, HSE06's valence-band top lies 0.35 eV below r²SCAN+rVV10's, and its conduction-band bottom 0.40 eV above r²SCAN+rVV10's, whose gap is 3.68 eV with the supercell's settings. Unless it is said below, a deep level stays put while those edges move, so its depth changes by that edge's shift.", "No negative state was found to be stable in the gap (though the crossing (0/−1) lies only 0.11 eV inside the conduction band).", "At a charge of 0, one H atom nearby moves 1.0 Å, into the empty site, and then has 1 C at 1.10 Å. At a charge of +2, its nearest H (at first 1.01 Å away) moves about 0.9 Å outwards.", "By these energies the crystal can't form from H₂ and O₂ at 1000 K and 1 bar (−0.71 eV for H and −1.10 eV for O), so, of the growths that its competing phases allow, the one that needs the least of those gases is taken, whether or not it is the best. These energies put the crystal 153 meV per atom above its competing phases of other formulas, so it is taken as level with them, which narrows the chemical potentials' range or fixes them.", "It didn't settle on every site, so a lower one may have been missed.", "At a charge of +2, but for the move of the valence-band top to HSE06's, holes are bound hardly more deeply than in the perfect crystal, if at all, and may lie on the host. So that charge isn't counted. Whether a charge more positive than 0 is stable isn't known, since that turns on an energy that this method can't give.", "These numbers aren't settled, and are only for information. With the Fermi level at the valence-band top, the formation energy came out at −0.12 eV at a charge of +2, 0.92 eV at +1 and 5.20 eV at −1. Counted from the valence-band top, the runs put the level (+2/0) at 0.39 eV.", "With the Fermi level at the valence-band top, the formation energy is 10.69 eV at a charge of −2. By these runs that charge is never stable, and in a larger cell the defect may not keep it.", "No growth is in equilibrium with so unstable a crystal. Its own atoms' chemical potentials are on average 0.15 eV higher than those that are used, and one element's may be many times that, which would shift the formation energies, but not the levels.", "Only the nearest neighbours are listed, so longer bonds may be left out. HSE06 often makes so wide a gap too narrow, by a few tenths of an eV or, in the widest, by over 2 eV, so levels may lie further from one edge or both than is given, and one just inside the true gap may be missed. The edges' error also passes into the formation energies of charged states, and of those with a shallow or localised carrier.", "The remaining notes are on the crystal's structure and ground state.", "Its volume ends 5% smaller than in the measured structure from which it began. The calculation leaves out thermal and zero-point expansion."]}, "run_times": {"this_property": ["Our DFT code, r²SCAN single point, 2 runs (60 atoms): 10 s (18 k-points) and 20 s (80 k-points) on 16 vCPUs (AMD EPYC).", "Our DFT code, r²SCAN single point with band energies, 3 runs (60 atoms, 18 k-points): from 10 s (bands at 15 k-points) to 23 s (bands at 88 k-points) on 16 vCPUs (AMD EPYC), summing to 52 s.", "Our DFT code, HSE06 single point with band energies (60 atoms, 12 k-points, bands at 2 k-points): 2.4 min on 16 vCPUs (AMD EPYC).", "Our DFT code, r²SCAN single point with band energies (60 atoms, 36 k-points, bands at 4 k-points): 9 s on 16 vCPUs (AMD EPYC).", "Our DFT code, r²SCAN DFPT Γ-point phonons, permittivity and Born charges with their ground state (60 atoms, 18 k-points, further k-points of its own for the field's response): 89 s on 16 vCPUs (AMD EPYC).", "pydefect, finite-size charge corrections, 12 runs: 2 to 3 s each on 4 vCPUs (AMD EPYC), summing to 31 s.", "Its runs, timed or not, include those on the perfect crystal, and any on an element, but not those behind its hull of competing phases."]}}